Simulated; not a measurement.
{"formula": "Sr2BiAlSe5", "space_group": "Cmc2_1", "property": "band gap", "method": {"name": "HSE06, without phonons or spin–orbit coupling, but for the values that name the coupling", "program": "dft", "known_error": "In our tests on 56 compounds of Tl, Pb or Bi, HSE06 without spin–orbit coupling missed the measured gap by 0.5 eV on average, and was usually too wide."}, "notes": ["HSE06's band edges were sought on its k-mesh, at points where the ground state's bands lie at or near their edges, and where its own levels pointed to a narrower gap. So a place that symmetry doesn't fix is usually taken from those bands, and is only rough.", "The change that spin–orbit coupling makes to the gap is from HSE06 made self-consistent with it.", "In our tests on 16 gaps under 4 eV, HSE06 with the coupling was 0.2 eV narrower than measured on average, and it can be 1 eV narrower in an ionic crystal.", "Coordinates of k are in the reciprocal axes of the conventional cell."], "values": {"band_gap_eV": 2.36, "gap_type": "indirect", "valence_top_at": "near k = (0.2, 1, 0)", "conduction_bottom_at": "zone-boundary point k = (0, 1, 0.5)", "least_direct_gap_eV": 2.58, "least_direct_gap_at": "near k = (0, 0.56, 0)", "band_gap_with_spin_orbit_eV": 1.77, "least_direct_gap_with_spin_orbit_eV": 2.0}, "structure": {"cell": {"a": 4.112, "b": 18.415, "c": 12.969}, "sites": [["Sr", "4a", 0, 0.1129, 0], ["Sr", "4a", 0, 0.1247, 0.3527], ["Bi", "4a", 0, 0.2046, 0.6494], ["Al", "4a", 0, 0.4468, 0.2618], ["Se", "4a", 0, 0.0301, 0.6619], ["Se", "4a", 0, 0.2869, 0.996], ["Se", "4a", 0, 0.3215, 0.3155], ["Se", "4a", 0, 0.3527, 0.6745], ["Se", "4a", 0, 0.4931, 0.9207]], "relaxed_in": "r²SCAN+rVV10", "starting_structure": "a calculated one from the Alexandria database"}, "ground_state": {"method": "r²SCAN+rVV10", "program": "dft", "energy_above_hull_meV_per_atom": 3, "band_gap_eV": 2.06, "band_gap_with_spin_orbit_eV": 1.52, "magnetic_order": "none"}, "run_times": {"this_property": ["HSE06 single point with band energies, 2 runs (18 atoms): 32 s (10 k-points, bands at 2 k-points) and 41 s (20 k-points, bands at 4 k-points) on 16 vCPUs (AMD EPYC).", "HSE06+SOC single point with band energies (18 atoms, 10 k-points, bands at 2 k-points): 1.8 min on 32 vCPUs (AMD EPYC).", "Together these used 76 vCPU-minutes."]}}